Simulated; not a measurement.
{"formula": "CdSnSbP", "space_group": "Cc", "property": "point defect", "of": {"defect": "Sb vacancy"}, "method": {"name": "r²SCAN+rVV10 supercell at one k-point, searched from several starting structures in PBEsol, corrected for its size, and set against HSE06's band edges", "program": "VASP 6.6.1, with our DFT code for the band edges and the permittivity, and pydefect 0.10.1 for the correction", "known_error": "Seven anion vacancies' levels were 0.6 eV from measured ones on average; formation energies were 0.5 eV off for Schottky and Frenkel pairs, nearly all in halides, and a like calculation of neutral oxygen vacancies was 0.8 eV off."}, "notes": ["Charges from +3 to −1 were calculated, in a supercell of 48 atoms whose images lie 11.5 Å apart. There, at one mean-value k-point, away from Γ, VASP relaxed twelve defect structures with PBEsol, and then, with r²SCAN+rVV10, the best at each charge that the defect held. A relaxation stops, often at its first step in the second functional, once it is predicted to gain under 4 meV more in the first or 8 meV in the second, and that gain is counted. One that runs out of steps may have up to 50 meV left. The size correction (after Kumagai and Oba) uses a static permittivity of 13.7 to 14.7 by axis, from our DFT code's perturbation theory with r²SCAN. That functional gives this crystal a direct gap of only 0.31 eV, so the permittivity is a rough one, from a coarse k-mesh that avoids the points of high symmetry."], "caution": "Some of these results are doubtful; see the notes after them.", "structure": {"cell": {"a": 8.801, "b": 8.81, "c": 7.432, "beta": 125.24}, "sites": [["Cd", "4a", 0, 0.1485, 0], ["Sn", "4a", 0.0355, 0.3877, 0.5012], ["Sb", "4a", 0.1457, 0.121, 0.7504], ["P", "4a", 0.1446, 0.3806, 0.251]], "relaxed_in": "r²SCAN+rVV10", "starting_structure": "a calculated one from the Open Quantum Materials Database"}, "values": {"host_band_gap_eV": 0.59, "stable_charges": [0, -1], "further_charges_may_be_stable": true, "transition_levels": [{"charges": "0/-1", "above_valence_band_eV": 0.17, "below_conduction_band_eV": 0.41, "kind": "probably a shallow acceptor"}], "formation_energy_with_fermi_level_at_valence_band_top_eV": {"0": 1.66, "-1": 1.83}, "formation_energy_with_fermi_level_in_mid_gap_eV": 1.54, "growth_for_these_energies": {"favours_the_defect": "most", "chemical_potentials_from_elements_at_0_K_eV": {"Sb": -0.05}, "in_equilibrium_with": ["the phases into which the crystal would decompose, in its place", "elemental Sn", "solid CdSnSb₂ from the Materials Project", "solid CdSb from the Materials Project"]}, "opposite_growth": {"chemical_potentials_from_elements_at_0_K_eV": {"Sb": 0.0}, "in_equilibrium_with": ["the phases into which the crystal would decompose, in its place", "elemental Sb"], "adds_to_formation_energy_eV": 0.05}, "unpaired_electrons": {"0": 1, "-1": 0}}, "ground_state": {"method": "r²SCAN+rVV10", "program": "our DFT code", "energy_above_hull_meV_per_atom": 20, "magnetic_order": "none"}, "notes_on_the_results": {"notes": ["Aligned by the mean electrostatic potential, HSE06's valence-band top lies 0.17 eV below r²SCAN+rVV10's, and its conduction-band bottom 0.14 eV above r²SCAN+rVV10's, whose gap is 0.29 eV with the supercell's settings. These values leave out spin–orbit coupling, which narrows the ground state's gap by 0.07 eV. Unless it is said below, a deep level stays put while those edges move, so its depth changes by that edge's shift.", "At a charge of 0 the hole has a wide orbital made of the band's own states, so that hole's energy is counted from the valence-band top, and moves with it from r²SCAN to HSE06.", "At a charge of 0, with one unpaired electron and 57% of the atoms' spin on two Sn, one Sb and one P, its 2 nearest Sn (at first 2.80 Å away) move about 0.45 Å inwards, and its 2 nearest Cd (at first 2.82 Å away) move about 0.35 Å outwards. At a charge of −1, its 2 nearest Sn (at first 2.80 Å away) move about 0.55 Å inwards, and its 2 nearest Cd (at first 2.82 Å away) move about 0.25 Å outwards.", "These energies put the crystal 20 meV per atom above its competing phases of other formulas, which is within the functional's error, so it is taken as level with them, which narrows the chemical potentials' range or fixes them.", "The following capture's numbers are only for information, and aren't settled, since a carrier has a wide orbital, which so small a cell confines. At a charge of 0 the defect can capture an electron from the conduction-band bottom, which frees 0.41 eV. The atoms then move, by 4.9 amu^½ Å in mass-weighted distance, and give 0.19 eV to phonons, so the emission peaks at 0.22 eV. Of that relaxation, 0.03 eV is the correction for the cell's size, mostly for the ions' polarisation beyond it. The motion and its forces are only those within the cell. By the forces that set off that motion, the phonons' mean energy is 17 meV, and so the Huang–Rhys factor is 11. That makes the band 0.13 eV wide at half its height in the cold, and 0.24 eV at 300 K. The two states' parabolas cross 0.07 eV up, which is the classical barrier to capture without light. Any error in HSE06's gap passes into these energies.", "The charge +1 would be stable if its energy weren't taken to move with the valence-band top from r²SCAN to HSE06. In our runs HSE06 gave about two thirds of such defects a positive charge, so any level near that band may be wrong, and +1 may be stable.", "With the Fermi level at the valence-band top, the formation energy is 1.72 eV at a charge of +1. By these runs that charge is never stable, and in a larger cell the defect may not keep it.", "The level (0/−1) is probably shallow, since nearly all of its depth is the correction for the cell's size.", "The remaining notes are on the crystal's structure and ground state.", "In r²SCAN+rVV10, a gap as narrow as this crystal's is often half the real one, or less."]}, "run_times": {"this_property": ["Our DFT code, r²SCAN single point, 2 runs (8 atoms): 9 s (36 k-points) and 16 s (180 k-points) on 4 vCPUs (Intel Xeon 6975P-C).", "Our DFT code, r²SCAN single point with band energies, 5 runs (8 atoms): from 8 s (100 k-points, bands at 1 k-point) to 52 s (100 k-points, bands at 177 k-points) on 4 vCPUs, summing to 1.8 min.", "Our DFT code, HSE06 single point with band energies (8 atoms, 75 k-points, bands at 4 k-points): 2.3 min on 16 vCPUs (AMD EPYC).", "Our DFT code, r²SCAN DFPT permittivity and Born charges with their ground state (8 atoms, 32 k-points): 2.9 min on 4 vCPUs (AMD EPYC 9R45).", "Our DFT code, r²SCAN DFPT Γ-point phonons with their ground state (8 atoms, 32 k-points): 21 min on 4 vCPUs (AMD EPYC 9R45).", "pydefect, finite-size charge corrections, 13 runs: 2 to 3 s each on 4 vCPUs, summing to 29 s.", "Its runs, timed or not, include those on the perfect crystal, and any on an element, but not those behind its hull of competing phases."]}}